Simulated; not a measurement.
{"formula": "YZn", "space_group": "Pm-3m", "property": "optical response and colour of a metal", "method": {"name": "r²SCAN", "program": "dft", "known_error": "In our tests on 21 metals, its reflectance near 633 nm missed the measured one by 4 percentage points in the median, but by 19 to 28 in copper, TiN and AuAl₂, and in an earlier test by 38 in VN."}, "notes": ["The spectrum is that of independent particles, without local fields or spin–orbit coupling. The free electrons' damping isn't calculated, but taken as 0.1 eV. The transitions between bands are smeared by 0.1 eV, and their lifetimes, which would smooth peaks and dips, are left out.", "A reflectance is a flat surface's at normal incidence, and the colour is that of its mirror reflection in daylight. They and ε are means over polarisations. The film is free-standing and has that mean ε, and the sunlight is AM1.5G. The sphere is far smaller than the wavelength, and a value for a range is a mean over photon energy. The dip is the lowest clear local minimum from 390 to 750 nm, and its place is only rough.", "The lowest plasmon is taken as the first energy at which ε₁ rises through zero with an ε₂ under 2, or under 5 if that zero is sharp. The strongest peak of energy loss can lie far higher. Over 8 eV ε₁ often grazes zero, so the plasmon can be many eV wide, and another zero could have counted. Its energy hasn't been tested against measurement."], "values": {"unscreened_plasma_energy_of_free_electrons_eV": 4.45, "lowest_plasmon_eV": 12.77, "interband_onset_eV": null, "reflectance_percent": {"450 nm": 50, "550 nm": 49, "633 nm": 49, "650 nm": 49}, "permittivity_at_633_nm": {"ε1": 3.6, "ε2": 18}, "dip_in_reflectance": {"wavelength_nm": 390, "reflectance_percent": 46}, "interband_ε2": {"0.5 eV": 8.1, "0.75 eV": 7.7, "1 eV": 11, "1.25 eV": 17, "1.5 eV": 19, "2 eV": 18, "3 eV": 13, "5 eV": 4.3}, "colour_CIELAB": {"L*": 76, "a*": 1, "b*": 0, "C*": 1}, "sunlight_absorbed_by_an_opaque_piece_percent": 48, "daylight_through_a_10_nm_film_percent": 26, "absorption_of_a_small_sphere_in_water_um2_per_um3": {"400 to 700 nm": 16, "700 to 1350 nm": 6.6}, "mean_interband_ε2_from_800_to_2500_nm": 12}, "structure": {"cell": {"a": 3.566}, "sites": [["Y", "1a", 0, 0, 0], ["Zn", "1b", 0.5, 0.5, 0.5]], "relaxed_in": "r²SCAN", "starting_structure": "a measured one from the Crystallography Open Database"}, "ground_state": {"method": "r²SCAN", "program": "dft", "energy_above_hull_meV_per_atom": 0, "magnetic_order": "none"}, "notes_on_the_results": {"notes": ["The mean ε₁ first rises through zero at 0.95 eV, but with an ε₂ of 12 that is too damped to count as a plasmon. The lowest zero that is sharp, or has little loss, is the plasmon at 12.77 eV.", "Up to 8 eV, the mean ε₂ of the transitions between bands has local peaks of 20 at 1.6 eV, 16 at 3.4 eV and 7.1 at 6.6 eV. It is already over 1 at 0.3 eV, the lowest energy that is looked at, so no onset is given. A clear window, in which it stays under 1 just above the plasmon, is looked for only where the plasmon lies under 5 eV.", "Between 0.5 and 5 eV, a small sphere of it in water absorbs with its most prominent peak at 0.92 eV, where its cross-section for each volume is 7.9 μm² per μm³ and ε is −1.8 + 12i. By 5 eV that cross-section has risen further, to 119. The sphere's plasmon needs ε₁ near −3.5 and a small ε₂."]}, "run_times": {"this_property": ["r²SCAN single point with independent-particle optics (2 atoms, 1,372 k-points, 19 empty bands): 9 s on 4 vCPUs (AMD EPYC)."]}}